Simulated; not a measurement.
{"series": "Ions by the loss of OH from AlH₃₋ₙ(OH)ₙ, in the gas", "what_changes": "the number of H ligands that OH replaces, n", "about": "These values are gathered from the members' own records, and the series may have further members that aren't given here. A pair of members is compared in the methods that have both. The methods disagree on it if two put it in opposite orders, each by more than any stated margin, and it's otherwise too close to tell if one is within that margin. Signs are counted likewise. A percentage is null where the mean size is within the margin. Agreement between methods doesn't show that they're right.", "quantities": [{"quantity": "the threshold at 0 K of dissociative attachment, with the electron on what is lost, in eV", "methods_and_checks": ["A threshold is the least energy that an electron has to bring for the parts at rest, with no barrier or resonance calculated, and a negative one means that the step gives out energy. Single points in PySCF, in a triple-zeta basis with diffuse functions (quadruple zeta for CCSD(T)), on ωB97X-D3(BJ) structures, with a shared spin–orbit shift and, unless the value is vertical, zero-point energy. A member may never have been made. Each ion has the lowest form that any start reached. Other isomers weren't searched for, and may lie lower. Thresholds of attachment aren't checked against measurements."], "members": [{"member": "e⁻ + AlH2(OH) → AlH2 + OH⁻", "ωB97M-V": 3.88, "PBE0-D3(BJ)": 3.72, "r²SCAN-D4": 3.73, "B2GP-PLYP-D3(BJ)": 3.79, "CCSD(T)": 3.8}, {"member": "e⁻ + AlH(OH)2 → AlH(OH) + OH⁻", "ωB97M-V": 3.88, "PBE0-D3(BJ)": 3.71, "r²SCAN-D4": 3.71, "B2GP-PLYP-D3(BJ)": 3.78, "CCSD(T)": 3.8}, {"member": "e⁻ + Al(OH)3 → Al(OH)2 + OH⁻", "ωB97M-V": 3.86, "PBE0-D3(BJ)": 3.68, "r²SCAN-D4": 3.67, "B2GP-PLYP-D3(BJ)": 3.76, "CCSD(T)": 3.78}], "agreement": {"margin": 0.05, "all methods": {"on_each_member's_sign": {"agree": 3, "disagree": 0}, "on_each_pair's_order": {"agree": 0, "disagree": 0, "too_close_to_tell": 3}}, "PBE0-D3(BJ) against ωB97M-V": {"on_each_member's_sign": {"agree": 3, "disagree": 0}, "on_each_pair's_order": {"agree": 0, "disagree": 0, "too_close_to_tell": 3}, "mean_difference": -0.17, "mean_absolute_difference_as_percent_of_the_mean_size": 4.4, "mean_absolute_difference_in_changes_between_members_as_percent_of_their_mean_size": null}, "r²SCAN-D4 against ωB97M-V": {"on_each_member's_sign": {"agree": 3, "disagree": 0}, "on_each_pair's_order": {"agree": 0, "disagree": 0, "too_close_to_tell": 3}, "mean_difference": -0.17, "mean_absolute_difference_as_percent_of_the_mean_size": 4.4, "mean_absolute_difference_in_changes_between_members_as_percent_of_their_mean_size": null}, "B2GP-PLYP-D3(BJ) against ωB97M-V": {"on_each_member's_sign": {"agree": 3, "disagree": 0}, "on_each_pair's_order": {"agree": 0, "disagree": 0, "too_close_to_tell": 3}, "mean_difference": -0.0967, "mean_absolute_difference_as_percent_of_the_mean_size": 2.5, "mean_absolute_difference_in_changes_between_members_as_percent_of_their_mean_size": null}, "CCSD(T) against ωB97M-V": {"on_each_member's_sign": {"agree": 3, "disagree": 0}, "on_each_pair's_order": {"agree": 0, "disagree": 0, "too_close_to_tell": 3}, "mean_difference": -0.08, "mean_absolute_difference_as_percent_of_the_mean_size": 2.1, "mean_absolute_difference_in_changes_between_members_as_percent_of_their_mean_size": null}}}, {"quantity": "the threshold at 0 K of dissociative ionisation, in eV", "methods_and_checks": ["A threshold is the least energy that an electron has to bring for the parts at rest, with no barrier or resonance calculated, and a negative one means that the step gives out energy. Single points in PySCF, in a triple-zeta basis with diffuse functions (quadruple zeta for CCSD(T)), on ωB97X-D3(BJ) structures, with a shared spin–orbit shift and, unless the value is vertical, zero-point energy. A member may never have been made. Each ion has the lowest form that any start reached. Other isomers weren't searched for, and may lie lower. The check that follows covers only the members that are marked as within it. On 16 measured thresholds of dissociative ionisation (of halomethanes, three hydrides and three carbonyls), ωB97M-V is off by a mean of 0.25 eV (2.1%), which passes the limit of 3% that was set beforehand, as do its trends."], "members": [{"member": "e⁻ + AlH2(OH) → AlH2⁺ + OH + 2 e⁻", "ωB97M-V": 12.55, "PBE0-D3(BJ)": 12.51, "r²SCAN-D4": 12.62, "B2GP-PLYP-D3(BJ)": 12.58, "CCSD(T)": 12.68}, {"member": "e⁻ + AlH(OH)2 → AlH(OH)⁺ + OH + 2 e⁻", "ωB97M-V": 12.53, "PBE0-D3(BJ)": 12.49, "r²SCAN-D4": 12.57, "B2GP-PLYP-D3(BJ)": 12.56, "CCSD(T)": 12.64}, {"member": "e⁻ + Al(OH)3 → Al(OH)2⁺ + OH + 2 e⁻", "note": "Al(OH)2⁺ keeps 2 imaginary modes, of up to 89i cm⁻¹, which pushing the atoms that way didn't remove.", "ωB97M-V": 12.71, "PBE0-D3(BJ)": 12.65, "r²SCAN-D4": 12.7, "B2GP-PLYP-D3(BJ)": 12.72, "CCSD(T)": 12.81}], "agreement": {"margin": 0.05, "all methods": {"on_each_member's_sign": {"agree": 3, "disagree": 0}, "on_each_pair's_order": {"agree": 2, "disagree": 0, "too_close_to_tell": 1}}, "PBE0-D3(BJ) against ωB97M-V": {"on_each_member's_sign": {"agree": 3, "disagree": 0}, "on_each_pair's_order": {"agree": 2, "disagree": 0, "too_close_to_tell": 1}, "mean_difference": -0.0467, "mean_absolute_difference_as_percent_of_the_mean_size": 0.4, "mean_absolute_difference_in_changes_between_members_as_percent_of_their_mean_size": 11.1}, "r²SCAN-D4 against ωB97M-V": {"on_each_member's_sign": {"agree": 3, "disagree": 0}, "on_each_pair's_order": {"agree": 2, "disagree": 0, "too_close_to_tell": 1}, "mean_difference": 0.0333, "mean_absolute_difference_as_percent_of_the_mean_size": 0.3, "mean_absolute_difference_in_changes_between_members_as_percent_of_their_mean_size": 44.4}, "B2GP-PLYP-D3(BJ) against ωB97M-V": {"on_each_member's_sign": {"agree": 3, "disagree": 0}, "on_each_pair's_order": {"agree": 2, "disagree": 0, "too_close_to_tell": 1}, "mean_difference": 0.0233, "mean_absolute_difference_as_percent_of_the_mean_size": 0.2, "mean_absolute_difference_in_changes_between_members_as_percent_of_their_mean_size": 11.1}, "CCSD(T) against ωB97M-V": {"on_each_member's_sign": {"agree": 3, "disagree": 0}, "on_each_pair's_order": {"agree": 2, "disagree": 0, "too_close_to_tell": 1}, "mean_difference": 0.113, "mean_absolute_difference_as_percent_of_the_mean_size": 0.9, "mean_absolute_difference_in_changes_between_members_as_percent_of_their_mean_size": 16.7}}}, {"quantity": "the threshold at 0 K of dissociative attachment, with the electron on what remains, in eV", "methods_and_checks": ["A threshold is the least energy that an electron has to bring for the parts at rest, with no barrier or resonance calculated, and a negative one means that the step gives out energy. Single points in PySCF, in a triple-zeta basis with diffuse functions (quadruple zeta for CCSD(T)), on ωB97X-D3(BJ) structures, with a shared spin–orbit shift and, unless the value is vertical, zero-point energy. A member may never have been made. Each ion has the lowest form that any start reached. Other isomers weren't searched for, and may lie lower. Thresholds of attachment aren't checked against measurements."], "members": [{"member": "e⁻ + AlH2(OH) → AlH2⁻ + OH", "ωB97M-V": 4.48, "PBE0-D3(BJ)": 4.3, "r²SCAN-D4": 4.41, "B2GP-PLYP-D3(BJ)": 4.6, "CCSD(T)": 4.47}, {"member": "e⁻ + AlH(OH)2 → AlH(OH)⁻ + OH", "ωB97M-V": 4.46, "PBE0-D3(BJ)": 4.31, "r²SCAN-D4": 4.44, "B2GP-PLYP-D3(BJ)": 4.58, "CCSD(T)": 4.48}, {"member": "e⁻ + Al(OH)3 → Al(OH)2⁻ + OH", "ωB97M-V": 4.06, "PBE0-D3(BJ)": 3.94, "r²SCAN-D4": 4.06, "B2GP-PLYP-D3(BJ)": 4.16, "CCSD(T)": 4.1}], "agreement": {"margin": 0.05, "all methods": {"on_each_member's_sign": {"agree": 3, "disagree": 0}, "on_each_pair's_order": {"agree": 2, "disagree": 0, "too_close_to_tell": 1}}, "PBE0-D3(BJ) against ωB97M-V": {"on_each_member's_sign": {"agree": 3, "disagree": 0}, "on_each_pair's_order": {"agree": 2, "disagree": 0, "too_close_to_tell": 1}, "mean_difference": -0.15, "mean_absolute_difference_as_percent_of_the_mean_size": 3.5, "mean_absolute_difference_in_changes_between_members_as_percent_of_their_mean_size": 14.3}, "r²SCAN-D4 against ωB97M-V": {"on_each_member's_sign": {"agree": 3, "disagree": 0}, "on_each_pair's_order": {"agree": 2, "disagree": 0, "too_close_to_tell": 1}, "mean_difference": -0.03, "mean_absolute_difference_as_percent_of_the_mean_size": 0.7, "mean_absolute_difference_in_changes_between_members_as_percent_of_their_mean_size": 16.7}, "B2GP-PLYP-D3(BJ) against ωB97M-V": {"on_each_member's_sign": {"agree": 3, "disagree": 0}, "on_each_pair's_order": {"agree": 2, "disagree": 0, "too_close_to_tell": 1}, "mean_difference": 0.113, "mean_absolute_difference_as_percent_of_the_mean_size": 2.6, "mean_absolute_difference_in_changes_between_members_as_percent_of_their_mean_size": 4.8}, "CCSD(T) against ωB97M-V": {"on_each_member's_sign": {"agree": 3, "disagree": 0}, "on_each_pair's_order": {"agree": 2, "disagree": 0, "too_close_to_tell": 1}, "mean_difference": 0.0167, "mean_absolute_difference_as_percent_of_the_mean_size": 0.5, "mean_absolute_difference_in_changes_between_members_as_percent_of_their_mean_size": 11.9}}}]}